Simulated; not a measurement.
{"formula": "In3GaSb4", "space_group": "I-42m", "property": "spin–orbit splittings at the band edges", "method": {"name": "r²SCAN with spin–orbit coupling", "program": "dft", "known_error": "In our tests on 11 semiconductors with no atom heavier than tellurium, r²SCAN's split-off energies were typically 5% under the measured ones (in Carrier and Wei, arXiv:cond-mat/0403409), while its gaps are usually too narrow, and its spin splittings have had only one test against measurement (Sakano et al., arXiv:1205.3005)."}, "notes": ["The bands, and so the gap, were made self-consistent with spin–orbit coupling, with no atom moved.", "The remaining notes are on the crystal's structure and ground state.", "With spin–orbit coupling a gap in r²SCAN+rVV10 is usually too narrow, so it needn't be nearer the real one than the gap without."], "caution": "The crystal's structure or ground state is in some doubt; see the notes after the results.", "values": {"r²SCAN_gap_without_the_coupling_eV": 0.17, "r²SCAN_gap_with_the_coupling_eV": 0.0}, "structure": {"cell": {"a": 6.419, "c": 12.813}, "sites": [["In", "2a", 0, 0, 0], ["In", "4d", 0, 0.5, 0.25], ["Ga", "2b", 0, 0, 0.5], ["Sb", "8i", 0.2384, 0.2384, 0.3794]], "relaxed_in": "r²SCAN+rVV10", "starting_structure": "a calculated one from the Alexandria database"}, "ground_state": {"method": "r²SCAN+rVV10", "program": "dft", "energy_above_hull_meV_per_atom": 5, "magnetic_order": "none"}, "notes_on_the_results": {"notes": ["With the coupling any gap is under 0.05 eV in this functional, so there are no band edges to tell of.", "HSE06 with the coupling keeps a gap, of 0.17 eV.", "The remaining notes are on the crystal's structure and ground state.", "In r²SCAN+rVV10, a gap as narrow as this crystal's is often half the real one, or less."]}, "run_times": {"this_property": ["r²SCAN single point, 2 runs (8 atoms): 7 s (32 k-points) and 12 s (147 k-points) on 4 vCPUs (AMD EPYC).", "r²SCAN single point with band energies, 3 runs (8 atoms, 5×5×5 k-mesh): from 10 s (bands at 3 k-points) to 24 s (bands at 61 k-points) on 4 vCPUs (AMD EPYC), summing to 44 s.", "r²SCAN+SOC single point with band energies (8 atoms, 75 k-points, with a search for the band edges over many further k-points): 46 s on 16 vCPUs (AMD EPYC).", "Together these used 16 vCPU-minutes."]}}